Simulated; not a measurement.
{"formula": "Mg2Ru5B4", "space_group": "Pbam", "property": "plasma frequency and Fermi velocity", "method": {"name": "r²SCAN", "program": "The DFT code and BoltzTraP2 26.3.1", "known_error": "In our tests on 28 metals, its plasma frequencies missed the measured ones by 13% in the median and were mostly too high, most of all in the magnets Fe and FeSn, at 1.7 and 2.6 times the measured."}, "notes": ["BoltzTraP2 interpolated the bands from 2520 irreducible k-points. The sums over the Fermi surface are at 300 K, without spin–orbit coupling. The plasma frequency is Drude's, unscreened. All electrons are taken to have one mean free path λ, which isn't calculated. Correlations that make electrons heavier are left out."], "structure": {"cell": {"a": 8.358, "b": 9.993, "c": 2.947}, "sites": [["Mg", "4g", 0.1472, 0.1849, 0], ["Ru", "2b", 0, 0, 0.5], ["Ru", "4h", 0.1056, 0.7376, 0.5], ["Ru", "4h", 0.1554, 0.4521, 0.5], ["B", "4g", 0.0399, 0.5892, 0], ["B", "4g", 0.148, 0.8974, 0]], "relaxed_in": "r²SCAN", "starting_structure": "a measured one from the Crystallography Open Database"}, "values": {"plasma_frequency_eV": 3.18, "rms_fermi_velocity_1e5_m_per_s": 3.22, "resistivity_times_mean_free_path_1e-16_ohm_m2": 17.5, "lowest_plasma_frequency_eV": 2.43, "highest_plasma_frequency_eV": 3.89, "resistivity_times_mean_free_path_along_best_axis_1e-16_ohm_m2": 11.4, "resistivity_times_mean_free_path_along_worst_axis_1e-16_ohm_m2": 31.4}, "ground_state": {"method": "r²SCAN", "program": "dft", "energy_above_hull_meV_per_atom": 0, "magnetic_order": "none"}, "notes_on_the_results": {"notes": ["The plasma frequency is 3.89 eV along c, 3.07 along b and 2.43 along a, with a root mean square of 3.18. On their own k-mesh, these sums have 0.42 states per eV and atom at the Fermi level.", "The resistivity times λ is 11.4 × 10⁻¹⁶ Ω m² along c, 19.2 along b and 31.4 along a, with a harmonic mean of 17.5."]}, "run_times": {"this_property": ["r²SCAN single point with band energies, 12 runs (22 atoms, 180 k-points): from 12 s (bands at 69 k-points) to 53 s (bands at 840 k-points) on 16 vCPUs (AMD EPYC), summing to 6.1 min.", "BoltzTraP2, band interpolation and Boltzmann transport, 5 runs (22 atoms, 10 bands): from 4 s (69 irreducible k-points) to 34 s (2,520 irreducible k-points) on 4 vCPUs, summing to 56 s.", "Together these used 1.7 vCPU-hours."]}}